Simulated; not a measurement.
{"material": "amorphous Ta₀.₆Al₀.₄O₂.₁ on SiGe", "family": "amorphous insulators on silicon, germanium and other cubic channels", "design": {"channel": "SiGe", "host": "Ta", "guest": "Al", "share": 0.4, "nitrogen": 0}, "what": "one periodic stack of amorphous Ta₀.₆Al₀.₄O₂.₁ and SiGe(001), with two interfaces", "formula": "Al16Ta24Ge44O100Si44", "method": "A stack is periodic, with two abrupt interfaces on SiGe(001), and has no native oxide, interlayer, hydrogen or fixed charge. The insulator has just enough extra anions to take the electrons of the faces' cut bonds. The channel is an unstrained, ordered cell of eight atoms, and not a random alloy. The insulator was melted and quenched between the faces by the learned potential PET-MAD, with every mass set to 25 u, under restraints that keep the channel whole, its back bonds free of anions, the anions apart and the film unpolarised. Then r²SCAN relaxed it for up to about eight steps at one k-point, with the channel's inner planes held, and lined up the two sides by the potentials at their atoms. The insulator's edges are medians over 6 cells of the glass alone, which PET-MAD quenched and r²SCAN relaxed. They are from PBE0 with 1/ε∞ of exact exchange, in one snapshot of PET-MAD's zero-point and 300 K vibrations. The channel's edges are HSE06's at r²SCAN's lattice, with the valence edge raised as spin–orbit coupling raises r²SCAN's. The code is our DFT code, but for the channel's lattice and spin–orbit shift and the glass's ε∞, which are VASP's.", "check_against_measurements": {"summary": "This method failed its check, against internal photoemission from one group on 12 channels and photoemission from seven groups on silicon. Between channels, a change in the insulator's conduction edge over the channel's valence edge was 0.68 eV off (root mean square), where 0.5 was allowed and predicting no change gives 0.70. A change of insulator was 0.69 eV off for electrons, against 0.64, and 0.87 for holes, against 0.92. Without silica, both were about twice as far off as predicting no change. Against internal photoemission, the conduction edges of insulators other than silica lay 0.5 eV too low on silicon, on average, and 0.5 eV too high on germanium. Barriers for holes were 0.7 eV too high on average, and Al₂O₃'s and HfO₂'s on silicon 0.9 to 2.3 eV too high. Nine of the alloy channels weren't compared, SiGe among them. The channel's gap, which the barrier for electrons subtracts, is unchecked, as are the density, the permittivity and the bonds.", "properties": {}}, "caveats": ["The potential feels no long-range field, and it sets where the ions near the interface end up, and so the interface's dipole. Melting eight pairs again in r²SCAN moved their mean barriers by up to 0.7 eV, and the standard errors leave that out.", "A stack has a gap if r²SCAN gives it over 0.3 eV at its one k-point. The others are averaged in, and the mean is unsound if they are the majority.", "By our own rule, a cell is partly crystallised if its cations' strongest Bragg peak is over half a perfect crystal's. Glassy ones have 0.15 to 0.4 of it, and some lie between.", "The hybrid's gaps of these glasses can miss those of real films by about 2 eV either way. Silica's is 9.9 eV against a measured 8.9 (Afanas'ev and Stesmans, 2000)."], "this_stack": {"electron_barrier_ev": 1.765, "hole_barrier_ev": 3.718, "r2scan_gap_at_one_k_point_ev": 0.837}, "mean_of_all_stacks": {"electron_barrier_ev": 1.438, "hole_barrier_ev": 4.049, "percent_with_a_gap": 100.0}, "partly_crystallised": false, "strongest_bragg_peak_of_the_cations": 0.181, "mean_atom_of_the_channel_faces": {"bonds_to_insulator_anions": 2.0, "bonds_to_insulator_cations": 0.0, "bonds_along_the_face": 0.0, "share_with_under_four_bonds": 0.062}, "largest_force_left_ev_angstrom": 0.056, "quench_ps": 13.8, "structure_from_learned_potential": {"lattice_angstrom": [[11.106, 0.0, 0.0], [0.0, 11.106, 0.0], [0.0, 0.0, 32.564]], "sites_fractional": [["Si", 0.0406, 0.0137, 0.4315], ["Ge", 0.2408, 0.2392, 0.4277], ["Si", 0.0327, 0.5331, 0.431], ["Ge", 0.2514, 0.7236, 0.4172], ["Si", 0.5168, 0.0341, 0.4235], ["Ge", 0.7343, 0.234, 0.4244], ["Si", 0.5175, 0.5018, 0.4192], ["Ge", 0.6749, 0.7467, 0.4388], ["Si", 0.1171, 0.3793, 0.387], ["Ge", 0.3794, 0.1358, 0.3816], ["Si", 0.1294, 0.8778, 0.3842], ["Ge", 0.3841, 0.6087, 0.3757], ["Si", 0.6318, 0.3737, 0.3791], ["Ge", 0.8883, 0.1146, 0.3888], ["Si", 0.608, 0.8804, 0.3837], ["Ge", 0.8727, 0.6412, 0.3941], ["Si", 0.0012, 0.2484, 0.3436], ["Ge", 0.2511, 0.0033, 0.3412], ["Si", 0.0005, 0.7518, 0.3441], ["Ge", 0.2409, 0.4913, 0.3396], ["Si", 0.5054, 0.2534, 0.3391], ["Ge", 0.7498, 0.9985, 0.3437], ["Si", 0.5016, 0.75, 0.3394], ["Ge", 0.7583, 0.5104, 0.3432], ["Si", 0.1223, 0.125, 0.2984], ["Ge", 0.3778, 0.375, 0.2984], ["Si", 0.1223, 0.625, 0.2984], ["Ge", 0.3778, 0.875, 0.2984], ["Si", 0.6223, 0.125, 0.2984], ["Ge", 0.8778, 0.375, 0.2984], ["Si", 0.6223, 0.625, 0.2984], ["Ge", 0.8778, 0.875, 0.2984], ["Si", 0.0027, 0.0, 0.2558], ["Ge", 0.2472, 0.25, 0.2558], ["Si", 0.0027, 0.5, 0.2558], ["Ge", 0.2472, 0.75, 0.2558], ["Si", 0.5027, 0.0, 0.2558], ["Ge", 0.7472, 0.25, 0.2558], ["Si", 0.5027, 0.5, 0.2558], ["Ge", 0.7472, 0.75, 0.2558], ["Si", 0.1223, 0.375, 0.2132], ["Ge", 0.3778, 0.125, 0.2132], ["Si", 0.1223, 0.875, 0.2132], ["Ge", 0.3778, 0.625, 0.2132], ["Si", 0.6223, 0.375, 0.2132], ["Ge", 0.8778, 0.125, 0.2132], ["Si", 0.6223, 0.875, 0.2132], ["Ge", 0.8778, 0.625, 0.2132], ["Si", 0.0027, 0.25, 0.1705], ["Ge", 0.2472, 0.0, 0.1705], ["Si", 0.0027, 0.75, 0.1705], ["Ge", 0.2472, 0.5, 0.1705], ["Si", 0.5027, 0.25, 0.1705], ["Ge", 0.7472, 0.0, 0.1705], ["Si", 0.5027, 0.75, 0.1705], ["Ge", 0.7472, 0.5, 0.1705], ["Si", 0.1223, 0.125, 0.1279], ["Ge", 0.3778, 0.375, 0.1279], ["Si", 0.1223, 0.625, 0.1279], ["Ge", 0.3778, 0.875, 0.1279], ["Si", 0.6223, 0.125, 0.1279], ["Ge", 0.8778, 0.375, 0.1279], ["Si", 0.6223, 0.625, 0.1279], ["Ge", 0.8778, 0.875, 0.1279], ["Si", 0.0117, 0.9926, 0.0843], ["Ge", 0.2483, 0.2464, 0.0852], ["Si", 0.9996, 0.5081, 0.0861], ["Ge", 0.2392, 0.754, 0.0829], ["Si", 0.503, 0.0001, 0.0861], ["Ge", 0.7471, 0.2481, 0.0875], ["Si", 0.507, 0.5007, 0.0845], ["Ge", 0.7475, 0.747, 0.0831], ["Si", 0.1273, 0.3877, 0.0475], ["Ge", 0.3803, 0.1197, 0.0429], ["Si", 0.1142, 0.8707, 0.0329], ["Ge", 0.3844, 0.6375, 0.0452], ["Si", 0.6258, 0.3656, 0.0431], ["Ge", 0.8868, 0.1274, 0.0495], ["Si", 0.6193, 0.8769, 0.0434], ["Ge", 0.8803, 0.6239, 0.0387], ["Si", 0.9886, 0.2754, 0.0117], ["Ge", 0.2741, 0.987, 0.9945], ["Si", 0.0006, 0.7266, 0.9869], ["Ge", 0.278, 0.4891, 0.005], ["Si", 0.4813, 0.2648, 0.002], ["Ge", 0.7549, 0.0111, 0.008], ["Si", 0.4797, 0.7749, 0.0001], ["Ge", 0.7732, 0.4637, 0.0004], ["Ta", 0.9845, 0.4796, 0.5338], ["O", 0.2547, 0.8935, 0.5036], ["O", 0.7471, 0.5304, 0.8395], ["O", 0.9328, 0.7238, 0.7368], ["O", 0.579, 0.4447, 0.5132], ["O", 0.6829, 0.1188, 0.9772], ["O", 0.1481, 0.2272, 0.8912], ["O", 0.2487, 0.503, 0.8723], ["Ta", 0.9271, 0.1449, 0.5918], ["O", 0.0984, 0.3603, 0.5425], ["Ta", 0.6453, 0.916, 0.7961], ["O", 0.8426, 0.9323, 0.9711], ["O", 0.7153, 0.0664, 0.8137], ["O", 0.2569, 0.0605, 0.9461], ["O", 0.8708, 0.7902, 0.5962], ["Ta", 0.2952, 0.1126, 0.8913], ["O", 0.1312, 0.051, 0.69], ["O", 0.9719, 0.0528, 0.8247], ["O", 0.3133, 0.1936, 0.6625], ["O", 0.2095, 0.0018, 0.7735], ["O", 0.6032, 0.8183, 0.6082], ["O", 0.8403, 0.9591, 0.8774], ["O", 0.4555, 0.5026, 0.604], ["Ta", 0.789, 0.1463, 0.6853], ["O", 0.2777, 0.501, 0.9503], ["Al", 0.1227, 0.9823, 0.8194], ["O", 0.9447, 0.4648, 0.6119], ["O", 0.4447, 0.416, 0.4502], ["O", 0.925, 0.7486, 0.9445], ["O", 0.4203, 0.7423, 0.5473], ["Ta", 0.7982, 0.8531, 0.9212], ["O", 0.5113, 0.1535, 0.6114], ["Al", 0.7443, 0.7483, 0.6206], ["O", 0.0702, 0.2154, 0.9742], ["O", 0.0223, 0.6311, 0.5493], ["O", 0.5401, 0.6904, 0.9669], ["O", 0.1614, 0.3789, 0.6546], ["O", 0.625, 0.1218, 0.4375], ["O", 0.5143, 0.5228, 0.8979], ["O", 0.2022, 0.9948, 0.8649], ["Al", 0.6507, 0.2201, 0.6173], ["O", 0.4813, 0.9691, 0.7997], ["O", 0.6401, 0.7826, 0.8287], ["O", 0.1044, 0.6326, 0.9713], ["O", 0.3631, 0.7447, 0.4563], ["O", 0.3812, 0.3678, 0.0046], ["O", 0.9591, 0.0172, 0.5599], ["O", 0.9933, 0.4818, 0.4756], ["O", 0.2573, 0.576, 0.6774], ["O", 0.099, 0.1938, 0.6047], ["Ta", 0.5952, 0.1024, 0.9254], ["Al", 0.4558, 0.1406, 0.5603], ["O", 0.7114, 0.4976, 0.9534], ["O", 0.4461, 0.9784, 0.5532], ["O", 0.0112, 0.9495, 0.4753], ["Al", 0.8629, 0.4574, 0.8167], ["O", 0.7696, 0.1106, 0.6182], ["O", 0.1709, 0.1046, 0.5338], ["Al", 0.7344, 0.6753, 0.8532], ["O", 0.4461, 0.9919, 0.4645], ["O", 0.9878, 0.5674, 0.813], ["Ta", 0.1293, 0.2081, 0.6697], ["Ta", 0.8306, 0.1478, 0.8489], ["O", 0.6099, 0.5999, 0.4376], ["O", 0.6417, 0.8642, 0.7406], ["O", 0.9043, 0.1787, 0.9031], ["Ta", 0.9961, 0.568, 0.7455], ["Al", 0.2216, 0.7205, 0.6601], ["O", 0.8219, 0.8796, 0.785], ["O", 0.118, 0.8485, 0.5697], ["O", 0.2995, 0.2666, 0.4774], ["O", 0.8491, 0.9916, 0.7043], ["Ta", 0.2233, 0.4444, 0.7111], ["Ta", 0.3766, 0.0881, 0.7811], ["O", 0.0818, 0.684, 0.6351], ["Ta", 0.3449, 0.5817, 0.5779], ["O", 0.3344, 0.7356, 0.6189], ["O", 0.8741, 0.4528, 0.7613], ["Al", 0.4859, 0.3714, 0.7658], ["O", 0.218, 0.815, 0.7009], ["O", 0.0215, 0.4445, 0.9121], ["Ta", 0.4208, 0.3581, 0.5065], ["Al", 0.0152, 0.7437, 0.5896], ["O", 0.5007, 0.2221, 0.9551], ["Al", 0.9073, 0.8964, 0.8303], ["O", 0.7094, 0.2986, 0.6601], ["O", 0.7611, 0.7707, 0.6743], ["O", 0.3846, 0.8725, 0.9816], ["O", 0.1422, 0.2826, 0.7217], ["O", 0.1419, 0.6265, 0.4402], ["O", 0.7133, 0.594, 0.6142], ["Ta", 0.1472, 0.5584, 0.9173], ["O", 0.702, 0.7071, 0.9058], ["O", 0.0545, 0.837, 0.8179], ["Ta", 0.8071, 0.8384, 0.7225], ["O", 0.4431, 0.412, 0.8166], ["O", 0.3433, 0.2547, 0.5562], ["O", 0.469, 0.2111, 0.7613], ["O", 0.3733, 0.2791, 0.8921], ["Al", 0.1848, 0.2405, 0.56], ["O", 0.8145, 0.4739, 0.5344], ["O", 0.8017, 0.2396, 0.7305], ["O", 0.8769, 0.7501, 0.8558], ["O", 0.6829, 0.3492, 0.5884], ["O", 0.3725, 0.4102, 0.7305], ["O", 0.1996, 0.525, 0.5955], ["Ta", 0.0245, 0.2742, 0.9222], ["Al", 0.0237, 0.696, 0.8418], ["Ta", 0.7048, 0.3443, 0.5266], ["O", 0.1121, 0.6912, 0.8854], ["O", 0.6106, 0.1018, 0.684], ["O", 0.4, 0.9569, 0.6385], ["O", 0.4544, 0.0503, 0.8962], ["O", 0.5511, 0.226, 0.5274], ["O", 0.3208, 0.1539, 0.8281], ["Al", 0.0898, 0.5166, 0.6368], ["O", 0.3408, 0.4924, 0.5256], ["Al", 0.7545, 0.3956, 0.7285], ["O", 0.7596, 0.2915, 0.4746], ["Ta", 0.4237, 0.8477, 0.496], ["O", 0.6252, 0.4183, 0.7534], ["Al", 0.2179, 0.9553, 0.7196], ["Ta", 0.1097, 0.9548, 0.5256], ["Ta", 0.4489, 0.8493, 0.5952], ["O", 0.8641, 0.3007, 0.8304], ["O", 0.9449, 0.1901, 0.6592], ["O", 0.6482, 0.9367, 0.9273], ["Ta", 0.4419, 0.0898, 0.6696], ["Ta", 0.7821, 0.4551, 0.6307], ["O", 0.1331, 0.1234, 0.4396], ["O", 0.5904, 0.8018, 0.4831], ["O", 0.8935, 0.3564, 0.9839], ["O", 0.1589, 0.5338, 0.7578], ["Al", 0.6105, 0.5972, 0.9321], ["O", 0.3705, 0.0228, 0.7192], ["O", 0.0293, 0.5194, 0.693], ["O", 0.6861, 0.1731, 0.8846], ["O", 0.865, 0.2478, 0.5543], ["Ta", 0.4009, 0.4288, 0.8706], ["O", 0.7917, 0.4896, 0.6861]]}, "structure_after_r2scan": {"lattice_angstrom": [[11.106, 0.0, 0.0], [0.0, 11.106, 0.0], [0.0, 0.0, 32.564]], "sites_fractional": [["Si", 0.0385, 0.0156, 0.4298], ["Ge", 0.2351, 0.243, 0.427], ["Si", 0.0271, 0.5362, 0.4301], ["Ge", 0.2452, 0.7236, 0.4156], ["Si", 0.514, 0.0341, 0.4226], ["Ge", 0.7296, 0.2334, 0.4234], ["Si", 0.5159, 0.5002, 0.4181], ["Ge", 0.671, 0.7433, 0.4354], ["Si", 0.1129, 0.3811, 0.3872], ["Ge", 0.3759, 0.1391, 0.3822], ["Si", 0.1274, 0.8786, 0.3836], ["Ge", 0.3811, 0.6095, 0.3759], ["Si", 0.6298, 0.3723, 0.3784], ["Ge", 0.8852, 0.1165, 0.3889], ["Si", 0.6041, 0.8797, 0.3827], ["Ge", 0.8695, 0.6427, 0.3939], ["Si", 0.9998, 0.2484, 0.3433], ["Ge", 0.251, 0.0036, 0.3409], ["Si", 0.9987, 0.7514, 0.3436], ["Ge", 0.2392, 0.4899, 0.3392], ["Si", 0.5033, 0.2523, 0.3386], ["Ge", 0.7486, 0.9979, 0.3433], ["Si", 0.4991, 0.7485, 0.3387], ["Ge", 0.7569, 0.5098, 0.3428], ["Si", 0.1223, 0.125, 0.2984], ["Ge", 0.3778, 0.375, 0.2984], ["Si", 0.1223, 0.625, 0.2984], ["Ge", 0.3778, 0.875, 0.2984], ["Si", 0.6223, 0.125, 0.2984], ["Ge", 0.8778, 0.375, 0.2984], ["Si", 0.6223, 0.625, 0.2984], ["Ge", 0.8778, 0.875, 0.2984], ["Si", 0.0027, 0.0, 0.2558], ["Ge", 0.2472, 0.25, 0.2558], ["Si", 0.0027, 0.5, 0.2558], ["Ge", 0.2472, 0.75, 0.2558], ["Si", 0.5027, 0.0, 0.2558], ["Ge", 0.7472, 0.25, 0.2558], ["Si", 0.5027, 0.5, 0.2558], ["Ge", 0.7472, 0.75, 0.2558], ["Si", 0.1223, 0.375, 0.2132], ["Ge", 0.3778, 0.125, 0.2132], ["Si", 0.1223, 0.875, 0.2132], ["Ge", 0.3778, 0.625, 0.2132], ["Si", 0.6223, 0.375, 0.2132], ["Ge", 0.8778, 0.125, 0.2132], ["Si", 0.6223, 0.875, 0.2132], ["Ge", 0.8778, 0.625, 0.2132], ["Si", 0.0027, 0.25, 0.1705], ["Ge", 0.2472, 0.0, 0.1705], ["Si", 0.0027, 0.75, 0.1705], ["Ge", 0.2472, 0.5, 0.1705], ["Si", 0.5027, 0.25, 0.1705], ["Ge", 0.7472, 0.0, 0.1705], ["Si", 0.5027, 0.75, 0.1705], ["Ge", 0.7472, 0.5, 0.1705], ["Si", 0.1223, 0.125, 0.1279], ["Ge", 0.3778, 0.375, 0.1279], ["Si", 0.1223, 0.625, 0.1279], ["Ge", 0.3778, 0.875, 0.1279], ["Si", 0.6223, 0.125, 0.1279], ["Ge", 0.8778, 0.375, 0.1279], ["Si", 0.6223, 0.625, 0.1279], ["Ge", 0.8778, 0.875, 0.1279], ["Si", 0.0098, 0.9935, 0.0843], ["Ge", 0.2496, 0.2453, 0.0853], ["Si", 0.0006, 0.5063, 0.0861], ["Ge", 0.2376, 0.7548, 0.083], ["Si", 0.5043, 0.9985, 0.0857], ["Ge", 0.7452, 0.2494, 0.088], ["Si", 0.5059, 0.5006, 0.0843], ["Ge", 0.7491, 0.7452, 0.0833], ["Si", 0.1253, 0.3831, 0.047], ["Ge", 0.381, 0.1188, 0.0421], ["Si", 0.1121, 0.872, 0.0322], ["Ge", 0.3794, 0.6353, 0.0448], ["Si", 0.6252, 0.365, 0.0424], ["Ge", 0.8809, 0.1254, 0.0497], ["Si", 0.6204, 0.8724, 0.0427], ["Ge", 0.8813, 0.6211, 0.0381], ["Si", 0.9856, 0.2692, 0.0123], ["Ge", 0.2737, 0.9845, 0.9947], ["Si", 0.9978, 0.729, 0.9872], ["Ge", 0.2735, 0.486, 0.0046], ["Si", 0.4805, 0.2652, 0.0018], ["Ge", 0.7508, 0.01, 0.0072], ["Si", 0.4778, 0.7724, 0.0003], ["Ge", 0.7733, 0.4614, 0.9999], ["Ta", 0.9773, 0.4906, 0.5337], ["O", 0.2517, 0.8966, 0.5027], ["O", 0.7257, 0.5388, 0.8345], ["O", 0.9134, 0.7262, 0.7347], ["O", 0.5728, 0.4504, 0.5131], ["O", 0.6645, 0.1143, 0.9793], ["O", 0.1483, 0.2339, 0.8962], ["O", 0.2503, 0.5097, 0.8719], ["Ta", 0.9184, 0.1492, 0.5905], ["O", 0.0892, 0.3678, 0.5409], ["Ta", 0.6304, 0.9207, 0.7963], ["O", 0.8402, 0.9498, 0.9665], ["O", 0.7031, 0.0696, 0.8137], ["O", 0.2563, 0.0583, 0.9458], ["O", 0.8652, 0.8087, 0.5974], ["Ta", 0.2876, 0.1155, 0.8911], ["O", 0.1216, 0.0571, 0.6885], ["O", 0.9594, 0.0574, 0.8227], ["O", 0.304, 0.197, 0.6604], ["O", 0.1956, 0.0057, 0.7724], ["O", 0.5973, 0.8323, 0.6051], ["O", 0.8325, 0.9632, 0.8763], ["O", 0.4459, 0.5108, 0.6031], ["Ta", 0.7863, 0.1457, 0.6843], ["O", 0.2682, 0.4946, 0.9499], ["Al", 0.1097, 0.9863, 0.8187], ["O", 0.9397, 0.4752, 0.6086], ["O", 0.4432, 0.4152, 0.4496], ["O", 0.9124, 0.7513, 0.9471], ["O", 0.4168, 0.7504, 0.5465], ["Ta", 0.7914, 0.8575, 0.9203], ["O", 0.5025, 0.1682, 0.6131], ["Al", 0.7356, 0.7616, 0.6186], ["O", 0.0618, 0.2033, 0.9749], ["O", 0.0077, 0.6458, 0.5478], ["O", 0.5362, 0.6853, 0.9673], ["O", 0.1518, 0.3839, 0.6521], ["O", 0.624, 0.1188, 0.4373], ["O", 0.513, 0.5217, 0.8974], ["O", 0.1905, 0.0013, 0.8641], ["Al", 0.6421, 0.2336, 0.6204], ["O", 0.4684, 0.9797, 0.7983], ["O", 0.6239, 0.7915, 0.8307], ["O", 0.1054, 0.6441, 0.9688], ["O", 0.3563, 0.7416, 0.4559], ["O", 0.3826, 0.3705, 0.0041], ["O", 0.9519, 0.024, 0.5578], ["O", 0.9843, 0.4905, 0.4754], ["O", 0.2394, 0.5816, 0.6739], ["O", 0.0906, 0.1992, 0.602], ["Ta", 0.5859, 0.1023, 0.9254], ["Al", 0.4478, 0.1526, 0.562], ["O", 0.7117, 0.4954, 0.9527], ["O", 0.4362, 0.9922, 0.5554], ["O", 0.0077, 0.9509, 0.4737], ["Al", 0.8381, 0.4615, 0.8114], ["O", 0.7595, 0.1221, 0.6189], ["O", 0.1655, 0.1109, 0.5313], ["Al", 0.7189, 0.6802, 0.8527], ["O", 0.442, 0.9928, 0.4637], ["O", 0.9649, 0.5702, 0.809], ["Ta", 0.1234, 0.2131, 0.6669], ["Ta", 0.8199, 0.1539, 0.8476], ["O", 0.6094, 0.5956, 0.4378], ["O", 0.6251, 0.8674, 0.7406], ["O", 0.9048, 0.1873, 0.8992], ["Ta", 0.9737, 0.5693, 0.742], ["Al", 0.2122, 0.7287, 0.6577], ["O", 0.8062, 0.8829, 0.7842], ["O", 0.1128, 0.8587, 0.5691], ["O", 0.2907, 0.2751, 0.4772], ["O", 0.84, 0.9928, 0.7042], ["Ta", 0.2069, 0.4524, 0.7096], ["Ta", 0.3598, 0.0948, 0.7799], ["O", 0.0725, 0.6927, 0.633], ["Ta", 0.3383, 0.591, 0.5761], ["O", 0.3255, 0.7445, 0.6171], ["O", 0.8499, 0.4569, 0.7562], ["Al", 0.4728, 0.3768, 0.7627], ["O", 0.2076, 0.8211, 0.699], ["O", 0.018, 0.4477, 0.913], ["Ta", 0.4142, 0.3651, 0.506], ["Al", 0.0066, 0.7564, 0.5884], ["O", 0.4946, 0.2261, 0.9539], ["Al", 0.894, 0.9007, 0.829], ["O", 0.7062, 0.3138, 0.6622], ["O", 0.7417, 0.7791, 0.6726], ["O", 0.3841, 0.8704, 0.9812], ["O", 0.1332, 0.2882, 0.7192], ["O", 0.1378, 0.6277, 0.4399], ["O", 0.7097, 0.6081, 0.6087], ["Ta", 0.1423, 0.5615, 0.9161], ["O", 0.6965, 0.707, 0.906], ["O", 0.0412, 0.8409, 0.8169], ["Ta", 0.7878, 0.841, 0.7216], ["O", 0.4408, 0.4164, 0.8143], ["O", 0.3343, 0.264, 0.5561], ["O", 0.4466, 0.2184, 0.7571], ["O", 0.3727, 0.2805, 0.8895], ["Al", 0.1758, 0.2475, 0.5572], ["O", 0.8079, 0.4773, 0.5343], ["O", 0.7995, 0.2431, 0.7281], ["O", 0.8628, 0.7532, 0.854], ["O", 0.676, 0.3573, 0.589], ["O", 0.3559, 0.4253, 0.7303], ["O", 0.1908, 0.5358, 0.5923], ["Ta", 0.0178, 0.278, 0.9249], ["Al", 0.0071, 0.6963, 0.8388], ["Ta", 0.6973, 0.3477, 0.5258], ["O", 0.0963, 0.6865, 0.8818], ["O", 0.6056, 0.1117, 0.6835], ["O", 0.3992, 0.9625, 0.6401], ["O", 0.4477, 0.0521, 0.8946], ["O", 0.5443, 0.2329, 0.5282], ["O", 0.3063, 0.1602, 0.8272], ["Al", 0.0853, 0.5256, 0.6349], ["O", 0.3363, 0.5025, 0.5238], ["Al", 0.7374, 0.3941, 0.718], ["O", 0.7496, 0.2949, 0.474], ["Ta", 0.4207, 0.8456, 0.4933], ["O", 0.6091, 0.4145, 0.7444], ["Al", 0.2071, 0.9608, 0.7183], ["Ta", 0.1068, 0.9601, 0.5236], ["Ta", 0.4414, 0.8608, 0.5941], ["O", 0.8429, 0.3064, 0.8268], ["O", 0.9395, 0.1914, 0.6572], ["O", 0.64, 0.9355, 0.9269], ["Ta", 0.4352, 0.0974, 0.6705], ["Ta", 0.7755, 0.4694, 0.6265], ["O", 0.1323, 0.1231, 0.4395], ["O", 0.5868, 0.8012, 0.4798], ["O", 0.8943, 0.3517, 0.9828], ["O", 0.1373, 0.5374, 0.7557], ["Al", 0.6087, 0.5951, 0.9322], ["O", 0.3582, 0.0266, 0.7184], ["O", 0.0169, 0.5213, 0.69], ["O", 0.6816, 0.1737, 0.8858], ["O", 0.8529, 0.2504, 0.5531], ["Ta", 0.3997, 0.4311, 0.8688], ["O", 0.7828, 0.5086, 0.6816]]}, "definitions": "The barrier for holes is the channel's valence edge less the insulator's, and that for electrons is the insulator's conduction edge less the channel's. By our own rule, the glass's valence edge passes over one filled level for every 20 anions, which in oxides usually puts it 0.2 to 0.7 eV under the highest, and with nitrogen can put it further. Its conduction edge passes over up to as many empty levels that are spread over fewer than ten atoms.", "run_times": ["r²SCAN and HSE06 on the channel's crystal in our DFT code (8 atoms): 40 s on 16 vCPUs (AMD EPYC).", "melt, quench and vibrations of the glass with PET-MAD, 6 runs (105 atoms): 1,544 to 1,998 s each on 4 vCPUs (AMD EPYC, Intel Xeon).", "r²SCAN relaxation of the glass in our DFT code, 6 runs (105 atoms): 143 to 488 s each on 16 vCPUs (AMD EPYC).", "levels of the glass in our DFT code, once with HSE06 and twice with dielectric-dependent PBE0, 6 runs (105 atoms): 181 to 343 s each on 16 vCPUs (AMD EPYC).", "melt and quench of the insulator on the channel with PET-MAD, 10 runs (228 atoms): 685 to 3,094 s each on 16 vCPUs (AMD EPYC, Intel Xeon).", "r²SCAN relaxation of the stack in our DFT code, 10 runs (228 atoms): 155 to 822 s each on 16 vCPUs (AMD EPYC, Intel Xeon)."]}